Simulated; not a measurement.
{"formula": "Sr3Rh2Ga2", "space_group": "Pbcm", "property": "relaxed structure and formation energy", "method": {"name": "r²SCAN", "program": "dft", "known_error": "On alloys and other crystals with few anions or none in our tests, it missed measured formation enthalpies by 0.05 eV per atom and volumes by 1.5% on average. Its competing phases and elements may have used any of our builds. Put on one zero, their energies agreed within 0.13 meV per atom in nine of ten, but about one magnetic run in fifty ended in another state."}, "notes": ["A learned potential took the relaxation's first steps, and DFT finished it. No distortion of lower symmetry was looked for, except any that an order of spins or orbitals brings, so the crystal may be unstable against one.", "The hull is built from a list of measured and predicted phases of these elements, in the same method. Most of those were relaxed by a learned potential and then loosely by DFT, which in a few left the potential's cell as it was.", "In our tests the cohesive energies of 22 transition metals missed by 0.4 eV per atom on average, and a compound carries its elements' errors in proportion.", "The states at the Fermi level are averaged over about 0.1 eV.", "A label such as Sr1 counts that element's sites, in the structure's order.", "The formation energy is relative to fcc Sr (ferromagnetic in r²SCAN, unlike the real metal; the moments lower that metal by about 8 meV per Sr atom), fcc Rh and α-Ga.", "Our list of phases has no other structure of this formula, so none was compared."], "structure": {"cell": {"a": 6.106, "b": 8.115, "c": 14.073}, "sites": [["Sr", "4d", 0.1349, 0.239, 0.25], ["Sr", "8e", 0.3581, 0.6032, 0.5971], ["Rh", "8e", 0.1353, 0.5262, 0.091], ["Ga", "4c", 0.0877, 0.25, 0], ["Ga", "4d", 0.3222, 0.5874, 0.25]], "relaxed_in": "r²SCAN", "before_relaxation": {"source": "a calculated one from the Alexandria database", "space_group": "Pbcm", "cell": {"a": 6.129, "b": 8.158, "c": 14.207}, "sites": [["Sr", "4d", 0.1322, 0.2393, 0.25], ["Sr", "8e", 0.3582, 0.6038, 0.5974], ["Rh", "8e", 0.1362, 0.5264, 0.0917], ["Ga", "4c", 0.0903, 0.25, 0], ["Ga", "4d", 0.3267, 0.5877, 0.25]]}}, "values": {"formation_energy_eV_per_atom": -0.547, "energy_above_hull_meV_per_atom": 52, "cohesive_energy_eV_per_atom": 3.68, "band_gap_eV": 0.0, "states_at_fermi_level_per_eV_per_atom": 0.44, "unenhanced_sommerfeld_coefficient_mJ_per_K2_per_mol_of_atoms": 1.03, "density_g_per_cm3": 5.79, "volume_Å3_per_atom": 24.91, "magnetic_order": "none", "dimensions_of_bonding": 3, "is_polar": false, "nearest_neighbours_Å": {"Rh–Ga": 2.56, "Sr–Rh": 3.04, "Sr–Ga": 3.05}, "neighbours": {"Sr1": "5 Ga (2 at 3.05, 2 at 3.53 and 1 at 3.54 Å), 4 Rh (2 at 3.23 and 2 at 3.27 Å) and 6 Sr (2 at 3.77, 2 at 3.92 and 2 at 3.98 Å)", "Sr2": "4 Rh at 3.04 to 3.30 Å, 5 Ga at 3.27 to 3.84 Å and 5 Sr at 3.62 to 3.98 Å", "Rh": "3 Ga (1 at 2.56, 1 at 2.60 and 1 at 2.61 Å), 6 Sr at 3.04 to 3.30 Å and 1 Rh at 3.08 Å", "Ga1": "4 Rh (2 at 2.60 and 2 at 2.61 Å) and 8 Sr at 3.27 to 3.84 Å", "Ga2": "2 Rh at 2.56 Å (122° apart) and 7 Sr at 3.05 to 3.54 Å"}, "lowest_mixture_of_other_formulas": [{"formula": "SrRhGa", "space_group": "P4/nmm", "share_of_atoms": 0.857, "formation_energy_eV_per_atom": -0.699, "structure_is_from": "OQMD"}, {"formula": "Sr", "share_of_atoms": 0.143}], "energy_above_that_mixture_meV_per_atom": 52}, "notes_on_the_results": {"notes": ["No lower state came from starting with parallel or opposed spins."]}, "run_times": {"relaxation_and_ground_state": ["The learned potential PET-MAD, first guess at the structure, which DFT may not use (28 atoms): 15 s on 4 vCPUs (AMD EPYC).", "r²SCAN single point (28 atoms, 18 k-points, spin-polarised): 79 s on 4 vCPUs (Intel Xeon).", "r²SCAN single point, 9 runs: from 16 s (28 atoms, 48 k-points, light settings) to 55 s (28 atoms, 48 k-points, spin-polarised, light settings) on 16 vCPUs (Intel Xeon), summing to 6.2 min.", "r²SCAN relaxation (28 atoms, 60 k-points, 5 steps): 38 s on 16 vCPUs (Intel Xeon).", "r²SCAN single point with band energies (28 atoms, 105 k-points, bands at 84 k-points): 74 s on 16 vCPUs (Intel Xeon).", "Together these used 2.3 vCPU-hours."]}}